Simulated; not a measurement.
{"formula": "Rb2NpF6", "space_group": "Cmcm", "property": "band gap", "method": {"name": "HSE06, without phonons or spin–orbit coupling", "program": "dft", "known_error": "We have no test on such magnets, and in our tests on four magnetic dioxides of actinides HSE06 missed the measured gap by 0.3 eV on average."}, "notes": ["Spin–orbit coupling, which is left out, splits a partly filled f shell, and may change this gap markedly.", "Coordinates of k are in the reciprocal axes of the conventional cell.", "The remaining notes are on the crystal's structure and ground state.", "A partly filled 5f shell has several states in r²SCAN, and a calculation can end in one that is up to 0.1 eV per atom above the lowest, with another gap and another ranking of the magnetic orders.", "The ground state's moments on neptunium are the spins alone, without the orbital moments that spin–orbit coupling brings. The real moments on neptunium, and their order, may be quite different, or they may vanish.", "r²SCAN puts the filled 5f levels of neptunium too high and the empty ones too low, so the real gap may be much wider than r²SCAN's, as it was by 1.5 to 2 eV in our tests of three dioxides.", "r²SCAN can choose the wrong magnetic order, or give one to a crystal that really has none."], "structure": {"cell": {"a": 6.933, "b": 12.026, "c": 7.535}, "sites": [["Rb", "8f", 0, 0.1577, 0.0004], ["Np", "4c", 0, 0.4542, 0.25], ["F", "8f", 0, 0.3973, 0.5467], ["F", "8g", 0.1918, 0.3034, 0.25], ["F", "8g", 0.2016, 0.0129, 0.25]], "relaxed_in": "r²SCAN", "starting_structure": "a guess, made by putting other elements into another crystal's structure, and relaxing or resizing it with learned potentials"}, "values": {"band_gap_eV": 3.97, "gap_type": "direct", "valence_top_at": "zone-boundary point k = (0.5, 0.5, 0)", "conduction_bottom_at": "zone-boundary point k = (0.5, 0.5, 0)", "least_direct_gap_eV": 3.97, "band_gap_with_spin_orbit_eV": null}, "ground_state": {"method": "r²SCAN", "program": "dft", "energy_above_hull_meV_per_atom": 0, "band_gap_eV": 1.61, "band_gap_with_spin_orbit_eV": 1.36, "magnetic_order": "antiferromagnetic"}, "notes_on_the_results": {"notes": ["HSE06 with spin–orbit coupling isn't set up here for magnets. The change that the coupling makes in r²SCAN would leave a gap of 3.72 eV, but what it does to this partly filled shell there needn't hold in HSE06.", "The remaining notes are on the crystal's structure and ground state.", "A run with spin–orbit coupling can settle in several states, so it was started both afresh and from the saved density of a run without the coupling. The start from the density gives the values with the coupling, since it ended 37 meV per Np atom below the fresh start, which had a gap of 1.42 eV. These starts can't rule out a still lower state. Each run that read the density was on the DFT code, and its time includes a repeat of the run that saved it."]}, "run_times": {"this_property": ["HSE06 single point with band energies, 2 runs (18 atoms, 3×3×3 k-mesh, bands at 6 k-points, spin-polarised): 4.9 to 6.2 min each on 16 vCPUs (Intel Xeon).", "PBEsol+U single point, 2 runs (18 atoms, 12 k-points, spin-polarised): 26 to 35 s each on 4 vCPUs (Intel Xeon).", "PBEsol+U search for the lowest filling of the orbitals (18 atoms, 12 k-points, spin-polarised, light settings): 98 s on 4 vCPUs (Intel Xeon).", "Together these used 3.1 vCPU-hours."]}}